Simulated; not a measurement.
{"formula": "RbZnInAs2", "space_group": "C2/m", "property": "refractive index and optical absorption", "method": {"name": "r²SCAN+rVV10 by independent particles, moved to HSE06's gap, without excitons, local fields, phonons or spin–orbit coupling", "program": "dft", "known_error": "In our tests on 54 crystals with direct gaps over 1.2 eV, it missed the refractive index measured below the gap by 3% on average, while Abbe numbers were about a quarter too high, and absorption near the edge was often only half the measured."}, "notes": ["The onsets share the error of HSE06's gap. In our tests on 150 semiconductors to which it gave 1 to 4 eV, HSE06 missed the measured gap by 0.3 eV on average, and was up to about 1 eV too narrow in ionic ones."], "caution": "Some of these results are doubtful; see the notes after them.", "structure": {"cell": {"a": 13.654, "b": 4.273, "c": 9.896, "beta": 98.23}, "sites": [["Rb", "4i", 0.1593, 0, 0.1671], ["Zn", "4i", 0.1755, 0, 0.5756], ["In", "4i", 0.4542, 0, 0.3122], ["As", "4i", 0.1261, 0, 0.814], ["As", "4i", 0.3634, 0, 0.5578]], "relaxed_in": "r²SCAN+rVV10", "starting_structure": "a calculated one from the Alexandria database"}, "values": {"refractive_index_at_long_wavelengths": 3.01, "electronic_permittivity": 9.05, "refractive_index_at_589_nm": 3.49, "refractive_index_at_589_nm_by_polarisation": {"along c": 3.18, "along b": 3.4, "perpendicular to the bc plane": 3.87}, "birefringence_at_long_wavelengths": 0.318, "birefringence_at_589_nm": 0.699, "abbe_number": null, "onset_of_direct_absorption_at_1_per_μm_eV": 1.21, "onset_above_band_gap_eV": 0.14, "onset_of_direct_absorption_at_10_per_μm_eV": 2.34, "direct_absorption_at_589_nm_per_μm": 8.0, "efficiency_of_an_ideal_solar_cell_0.5_μm_thick_by_direct_absorption_percent": 28.8}, "ground_state": {"method": "r²SCAN+rVV10", "program": "dft", "energy_above_hull_meV_per_atom": 26, "magnetic_order": "none"}, "notes_on_the_results": {"notes": ["Every transition is moved up by 0.32 eV, which makes the least direct gap 1.10 eV, as in HSE06. The band gap in HSE06 is 1.07 eV, and without phonons nothing is absorbed between the two.", "The transition across r²SCAN+rVV10's least direct gap, at Γ, is allowed: its Kane energy 2|p|²/m is 2.08 eV, as a mean over polarisations.", "Some polarisation reaches 1 per μm at 1.12 eV, and at 1.71 eV all of them do, a spread of 0.59 eV. The first polarisation lies along b and the last along c, 90° apart.", "Up to 8 eV, the mean ε₂, smoothed by 0.1 eV, has a peak of 13 at 4.1 eV.", "Light of 589 nm lies above the direct gap, so the index there is the real part of a complex one, which we haven't tested and which can change fast with the wavelength. The mean index rises by 0.4306 from 656 to 486 nm, for an Abbe number of 5.8, which doesn't count, since the crystal absorbs at or near those wavelengths.", "Sunlight (AM1.5G) offers 44.7 mA/cm² above the band gap of 1.07 eV, of which a film 500 nm thick on a mirror, with no reflection at its front, absorbs 40.1. With only the radiative loss of a perfect absorber with that gap, a film's efficiency would be 28.8%.", "The remaining notes are on the crystal's structure and ground state.", "At its size, the gap in r²SCAN+rVV10 is typically 20 to 40% too narrow, by our tests, and can be under half the real one."]}, "run_times": {"this_property": ["HSE06 single point with band energies (10 atoms, 60 k-points, bands at 5 k-points): 47 s on 16 vCPUs (Intel Xeon).", "r²SCAN+rVV10 single point with independent-particle optics (10 atoms, 120 k-points, 60-point k-mesh for the optics, 115 bands, k·p interpolation between the k-points): 73 s on 4 vCPUs (Intel Xeon).", "r²SCAN+rVV10 single point with independent-particle optics (10 atoms, 120 k-points, 1 k-point for the optics, 17 empty bands): 50 s on 4 vCPUs (Intel Xeon).", "Together these used 21 vCPU-minutes."]}}